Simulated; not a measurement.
{"formula": "Rb2CdP2O7", "space_group": "P2_1/c", "property": "phonon spectrum", "method": {"name": "harmonic phonons by finite displacements in r²SCAN", "program": "The DFT code for the forces and phonopy 4.13 for the dynamical matrices, with our own scripts for the force constants, their interpolation and the sums", "known_error": "In our tests of r²SCAN on insulators without moments, the highest optical frequency at Γ, without any longitudinal shift, was typically 1.3% from the measured one (91 crystals) and the entropy at 298 K 1.2% (62), with nine in ten within about 6 and 4%, but one soft polar mode was 30% too low. Those tests had phonopy's usual interpolation, and not this one, which hasn't been tested against measurement. It's least sure for the softest sound waves, which it can make too stiff or too soft, and so for the displacements, above all in layers, chains or molecules."}, "notes": ["The force constants are from frozen waves at 8 distinct wavevectors, on a superlattice that is at least 10 Å across. One further wave was calculated apart, and the interpolation doesn't use it.", "The LO–TO splitting is from Born charges and ε∞ found by perturbation theory with r²SCAN.", "The optical frequencies at Γ are without the shift of the longitudinal modes.", "The sums over the modes are given whether or not the crystal survives to each temperature, and leave out anharmonicity and thermal expansion.", "An instability between the calculated wavevectors could be missed, as could a weak one to a uniform strain.", "The Debye temperature is that of a Debye spectrum with the same mean frequency, and can lie far from the usual one, which rests on the sound waves.", "Wavevectors q are in the reciprocal axes of the conventional cell.", "The remaining notes are on the crystal's structure and ground state.", "The gap in r²SCAN is typically 20 to 30% too narrow, by our tests."], "values": {"has_imaginary_modes": false, "highest_frequency_cm-1": 1212, "optical_frequencies_at_gamma_cm-1": [32, 37, 37, 40, 46, 47, 52, 55, 55, 57, 59, 61, 66, 68, 69, 71, 71, 72, 74, 74, 75, 76, 78, 79, 81, 82, 83, 86, 93, 97, 99, 103, 106, 107, 109, 111, 114, 116, 119, 125, 125, 127, 128, 130, 135, 136, 137, 138, 140, 149, 150, 156, 156, 167, 169, 175, 177, 201, 203, 210, 211, 227, 232, 234, 234, 263, 265, 275, 275, 318, 318, 319, 320, 338, 340, 340, 343, 344, 345, 345, 347, 432, 432, 433, 434, 475, 475, 480, 481, 502, 503, 504, 504, 513, 514, 515, 517, 545, 546, 551, 551, 552, 552, 567, 585, 606, 607, 609, 610, 722, 723, 724, 727, 861, 864, 872, 906, 979, 979, 980, 980, 1028, 1031, 1031, 1031, 1067, 1067, 1067, 1067, 1087, 1087, 1087, 1088, 1110, 1110, 1140, 1146, 1183, 1183, 1183, 1202], "highest_longitudinal_frequency_at_gamma_cm-1": 1212, "frequencies_at_zone_boundary_cm-1": {"q = (0, 0, 1/2)": [17, 17, 23, 23, 37, 37, 47, 47, 50, 50, 53, 53, 56, 56, 59, 59, 68, 68, 71, 71, 73, 73, 74, 74, 78, 78, 80, 80, 86, 86, 94, 94, 94, 94, 105, 105, 109, 109, 114, 114, 119, 119, 126, 126, 130, 130, 135, 135, 137, 137, 138, 138, 150, 150, 156, 156, 168, 168, 179, 179, 203, 203, 211, 211, 231, 231, 234, 234, 264, 264, 275, 275, 318, 318, 320, 320, 339, 339, 342, 342, 344, 344, 346, 346, 432, 432, 434, 434, 475, 475, 480, 480, 503, 503, 504, 504, 513, 513, 516, 516, 551, 551, 551, 551, 557, 557, 586, 586, 606, 606, 610, 610, 723, 723, 725, 725, 867, 867, 907, 907, 979, 979, 980, 980, 1031, 1031, 1031, 1031, 1067, 1067, 1067, 1067, 1087, 1087, 1088, 1088, 1110, 1110, 1150, 1150, 1183, 1183, 1196, 1196], "q = (0, 1/2, 0)": [24, 24, 30, 30, 39, 39, 41, 41, 52, 52, 55, 55, 62, 62, 65, 65, 70, 70, 71, 71, 74, 74, 78, 78, 80, 80, 82, 82, 86, 86, 89, 89, 92, 92, 97, 97, 102, 102, 109, 109, 123, 123, 125, 125, 126, 126, 135, 135, 136, 136, 138, 138, 150, 150, 152, 152, 176, 176, 185, 185, 207, 207, 208, 208, 230, 230, 233, 233, 274, 274, 276, 276, 318, 318, 319, 319, 339, 339, 343, 343, 344, 344, 345, 345, 433, 433, 433, 433, 477, 477, 479, 479, 502, 502, 504, 504, 514, 514, 515, 515, 545, 545, 551, 551, 552, 552, 574, 574, 607, 607, 608, 608, 723, 723, 729, 729, 863, 863, 883, 883, 980, 980, 980, 980, 1030, 1030, 1032, 1032, 1067, 1067, 1068, 1068, 1088, 1088, 1088, 1088, 1132, 1132, 1140, 1140, 1184, 1184, 1207, 1207], "q = (0, 1/2, 1/2)": [32, 32, 35, 35, 35, 35, 38, 38, 54, 54, 54, 54, 62, 62, 64, 64, 70, 70, 72, 72, 72, 72, 76, 76, 79, 79, 80, 80, 89, 89, 90, 90, 93, 93, 96, 96, 105, 105, 108, 108, 125, 125, 125, 125, 127, 127, 132, 132, 136, 136, 138, 138, 151, 151, 151, 151, 177, 177, 184, 184, 207, 207, 208, 208, 231, 231, 232, 232, 274, 274, 275, 275, 319, 319, 319, 319, 341, 341, 341, 341, 344, 344, 344, 344, 433, 433, 433, 433, 478, 478, 478, 478, 503, 503, 504, 504, 515, 515, 515, 515, 550, 550, 551, 551, 560, 560, 567, 567, 608, 608, 608, 608, 724, 724, 727, 727, 872, 872, 877, 877, 980, 980, 980, 980, 1030, 1030, 1032, 1032, 1067, 1067, 1068, 1068, 1088, 1088, 1088, 1088, 1134, 1134, 1137, 1137, 1192, 1192, 1199, 1199], "q = (1/2, 0, 0)": [37, 37, 39, 43, 48, 53, 54, 59, 60, 64, 66, 68, 68, 68, 69, 69, 71, 71, 74, 75, 75, 77, 79, 80, 82, 84, 86, 88, 91, 93, 94, 95, 98, 99, 100, 101, 106, 115, 118, 120, 123, 127, 132, 132, 133, 136, 138, 139, 140, 141, 142, 145, 164, 165, 169, 169, 193, 194, 194, 195, 208, 208, 209, 209, 237, 238, 240, 242, 266, 266, 266, 268, 321, 323, 324, 325, 334, 334, 340, 342, 346, 346, 346, 346, 435, 437, 438, 441, 474, 474, 474, 474, 506, 506, 507, 508, 517, 517, 520, 521, 541, 542, 551, 553, 557, 560, 562, 565, 602, 603, 604, 604, 718, 719, 721, 721, 853, 853, 858, 859, 973, 974, 974, 975, 1023, 1023, 1024, 1024, 1085, 1091, 1097, 1098, 1100, 1104, 1111, 1117, 1158, 1163, 1164, 1166, 1166, 1166, 1177, 1183], "q = (1/2, 0, 1/2)": [37, 37, 42, 42, 49, 49, 59, 59, 62, 62, 66, 66, 67, 67, 70, 70, 73, 73, 74, 74, 76, 76, 79, 79, 83, 83, 86, 86, 94, 94, 96, 96, 98, 98, 99, 99, 111, 111, 119, 119, 126, 126, 133, 133, 134, 134, 139, 139, 140, 140, 142, 142, 164, 164, 169, 169, 194, 194, 194, 194, 208, 208, 209, 209, 237, 237, 241, 241, 266, 266, 267, 267, 322, 322, 325, 325, 334, 334, 341, 341, 345, 345, 346, 346, 436, 436, 439, 439, 474, 474, 474, 474, 507, 507, 507, 507, 518, 518, 519, 519, 547, 547, 548, 548, 558, 558, 563, 563, 603, 603, 604, 604, 720, 720, 720, 720, 855, 855, 856, 856, 974, 974, 974, 974, 1023, 1023, 1024, 1024, 1087, 1087, 1098, 1098, 1101, 1101, 1114, 1114, 1161, 1161, 1165, 1165, 1166, 1166, 1179, 1179], "q = (1/2, 1/2, 0)": [37, 37, 41, 41, 48, 48, 51, 51, 54, 54, 60, 60, 67, 67, 69, 69, 72, 72, 75, 75, 78, 78, 82, 82, 84, 84, 86, 86, 89, 89, 95, 95, 99, 99, 99, 99, 116, 116, 119, 119, 129, 129, 132, 132, 135, 135, 137, 137, 141, 141, 143, 143, 167, 167, 167, 167, 196, 196, 196, 196, 208, 208, 209, 209, 237, 237, 239, 239, 266, 266, 267, 267, 322, 322, 323, 323, 337, 337, 338, 338, 346, 346, 346, 346, 436, 436, 440, 440, 474, 474, 474, 474, 506, 506, 508, 508, 517, 517, 521, 521, 541, 541, 552, 552, 560, 560, 562, 562, 602, 602, 604, 604, 719, 719, 721, 721, 853, 853, 859, 859, 974, 974, 974, 974, 1023, 1023, 1024, 1024, 1087, 1087, 1094, 1094, 1106, 1106, 1109, 1109, 1162, 1162, 1164, 1164, 1166, 1166, 1183, 1183], "q = (1/2, 1/2, 1/2)": [38, 38, 40, 40, 48, 48, 50, 50, 54, 54, 60, 60, 67, 67, 69, 69, 72, 72, 77, 77, 80, 80, 80, 80, 83, 83, 86, 86, 91, 91, 94, 94, 99, 99, 99, 99, 117, 117, 119, 119, 130, 130, 131, 131, 135, 135, 136, 136, 140, 140, 143, 143, 167, 167, 167, 167, 196, 196, 196, 196, 208, 208, 209, 209, 238, 238, 238, 238, 266, 266, 267, 267, 323, 323, 323, 323, 337, 337, 338, 338, 346, 346, 346, 346, 437, 437, 438, 438, 474, 474, 474, 474, 507, 507, 507, 507, 517, 517, 520, 520, 547, 547, 548, 548, 559, 559, 561, 561, 603, 603, 603, 603, 720, 720, 720, 720, 856, 856, 856, 856, 974, 974, 974, 974, 1023, 1023, 1024, 1024, 1088, 1088, 1093, 1093, 1107, 1107, 1108, 1108, 1161, 1161, 1163, 1163, 1169, 1169, 1182, 1182]}, "dispersion_cm-1": {"(ζ, 0, 0)": {"ζ = 0": [0, 0, 0, 32, 37, 37, 40, 46, 47, 52, 55, 56, 57, 59, 61, 66, 68, "…", 1146, 1161, 1183, 1183, 1189, 1202], "ζ = 1/4*": [29, 32, 38, 42, 44, 45, 47, 52, 53, 56, 58, 60, 61, 64, 67, "…", 1162, 1177, 1177, 1185, 1190], "ζ = 1/2": [37, 37, 39, 43, 48, 53, 53, 59, 60, 64, 66, 68, 68, 68, 69, "…", 1166, 1166, 1166, 1177, 1183]}, "(0, ζ, 0)": {"ζ = 0": [0, 0, 0, 32, 37, 37, 40, 46, 47, 52, 55, 55, 57, 59, 61, 66, 68, "…", 1146, 1183, 1183, 1202, 1212], "ζ = 1/4*": [13, 16, 33, 33, 37, 38, 39, 42, 49, 53, 54, 56, 58, 61, 63, "…", 1144, 1183, 1184, 1204, 1210], "ζ = 1/2": [24, 24, 30, 30, 39, 39, 41, 41, 52, 52, 55, 55, 62, 62, 65, 65, 70, 70, 71, 71, 74, 74, 78, 78, 80, 80, 82, 82, 86, 86, "…", 1088, 1088, 1132, 1132, 1140, 1140, 1184, 1184, 1207, 1207]}, "(0, 0, ζ)": {"ζ = 0": [0, 0, 0, 32, 37, 37, 41, 46, 47, 52, 55, 56, 57, 59, 61, 66, 68, "…", 1146, 1156, 1183, 1183, 1188, 1202], "ζ = 1/4*": [9, 12, 19, 27, 32, 41, 46, 48, 49, 49, 54, 56, 56, 57, 59, "…", 1154, 1182, 1183, 1191, 1201], "ζ = 1/2": [17, 17, 23, 23, 37, 37, 47, 47, 50, 50, 53, 53, 56, 56, 59, 59, 68, 68, 71, 71, 73, 73, 74, 74, 78, 78, 80, 80, 86, 86, "…", 1088, 1088, 1110, 1110, 1150, 1150, 1183, 1183, 1196, 1196]}}, "density_of_states": {"bin_width_cm-1": 100, "percent_of_modes": [24, 18, 8, 8, 6, 11, 3, 3, 3, 3, 7, 7, 0]}, "mean_frequency_cm-1": 415, "mean_frequency_by_element_cm-1": {"Rb": 79, "Cd": 127, "P": 629, "O": 492}, "debye_temperature_of_the_mean_frequency_K": 797, "widest_gap_cm-1": 122, "branch_groups": [{"branches": 64, "range_cm-1": [0, 217], "kinetic_energy_percent": {"Rb": 37, "O": 37, "Cd": 17}}, {"branches": 4, "range_cm-1": [227, 253], "kinetic_energy_percent": {"O": 77, "Cd": 14}}, {"branches": 4, "range_cm-1": [263, 276], "kinetic_energy_percent": {"O": 81, "P": 10}}, {"branches": 4, "range_cm-1": [318, 325], "kinetic_energy_percent": {"O": 90}}, {"branches": 8, "range_cm-1": [334, 348], "kinetic_energy_percent": {"O": 85, "P": 12}}, {"branches": 4, "range_cm-1": [432, 441], "kinetic_energy_percent": {"O": 94}}, {"branches": 4, "range_cm-1": [474, 481], "kinetic_energy_percent": {"O": 89, "P": 10}}, {"branches": 8, "range_cm-1": [502, 521], "kinetic_energy_percent": {"O": 76, "P": 23}}, {"branches": 8, "range_cm-1": [541, 587], "kinetic_energy_percent": {"O": 70, "P": 29}}, {"branches": 4, "range_cm-1": [602, 610], "kinetic_energy_percent": {"O": 81, "P": 19}}, {"branches": 4, "range_cm-1": [716, 731], "kinetic_energy_percent": {"O": 54, "P": 46}}, {"branches": 4, "range_cm-1": [853, 908], "kinetic_energy_percent": {"O": 81, "P": 19}}, {"branches": 4, "range_cm-1": [973, 981], "kinetic_energy_percent": {"O": 98}}, {"branches": 4, "range_cm-1": [1023, 1033], "kinetic_energy_percent": {"O": 82, "P": 18}}, {"branches": 16, "range_cm-1": [1067, 1212], "kinetic_energy_percent": {"O": 56, "P": 44}}], "zero_point_energy_meV_per_atom": 77.3, "vibrational_free_energy_meV_per_atom": {"50 K": 77, "100 K": 73, "200 K": 59, "298 K": 38, "600 K": -62, "1000 K": -247}, "vibrational_entropy_J_per_K_mol_atoms": {"50 K": 3.7, "100 K": 9.2, "200 K": 17.8, "298 K": 24.3, "600 K": 38.3, "1000 K": 50.0}, "isochoric_heat_capacity_J_per_K_mol_atoms": {"50 K": 5.9, "100 K": 10.1, "200 K": 14.8, "298 K": 17.7, "600 K": 22.1, "1000 K": 23.7}, "isochoric_specific_heat_at_298_K_J_per_g_K": 0.465, "mean_on_site_force_constant_N_per_m": {"Rb": 36, "Cd": 155, "P": 1006, "O": 339}, "rms_displacement_along_one_axis_at_298_K_Å": {"Rb": 0.145, "Cd": 0.111, "P": 0.105, "O": 0.139}, "rms_displacement_along_one_axis_at_0_K_Å": {"Rb": 0.054, "Cd": 0.041, "P": 0.046, "O": 0.066}, "rms_displacement_by_axis_at_298_K_Å": {"Rb": {"a": 0.153, "b": 0.138, "c": 0.143}, "Cd": {"a": 0.099, "b": 0.113, "c": 0.121}, "P": {"a": 0.098, "b": 0.109, "c": 0.109}, "O": {"a": 0.14, "b": 0.146, "c": 0.13}}}, "structure": {"cell": {"a": 5.391, "b": 9.946, "c": 15.614, "beta": 92.59}, "sites": [["Rb", "4e", 0.2152, 0.1553, 0.0749], ["Rb", "4e", 0.2373, 0.0204, 0.389], ["Cd", "4e", 0.2397, 0.1142, 0.8126], ["P", "4e", 0.2607, 0.7249, 0.2733], ["P", "4e", 0.2549, 0.7451, 0.5873], ["O", "4e", 0.016, 0.7037, 0.7876], ["O", "4e", 0.0893, 0.6232, 0.6001], ["O", "4e", 0.162, 0.659, 0.0189], ["O", "4e", 0.2439, 0.6646, 0.1764], ["O", "4e", 0.294, 0.6017, 0.3303], ["O", "4e", 0.4798, 0.6795, 0.782], ["O", "4e", 0.4712, 0.2082, 0.9188]], "relaxed_in": "r²SCAN", "starting_structure": "a calculated one from the Materials Project"}, "ground_state": {"method": "r²SCAN", "program": "dft", "energy_above_hull_meV_per_atom": 0, "magnetic_order": "none"}, "notes_on_the_results": {"notes": ["For the interpolation, each force constant, apart from the dipoles' part, which is summed by Ewald's method, is shared among its pair's periodic images, with weights that fall as the seventh power of their distance, and the shares are then adjusted to meet Born and Huang's conditions of rotational invariance and zero stress. That leaves the modes at the superlattice's own wavevectors as they were calculated.", "Calculated apart, the lowest mode is 15 cm⁻¹ at q = (1/8, 0, 0), where the interpolation gives 15.", "The zone's boundary is listed only where a wave doubles the cell. The softest mode there has 36% of its kinetic energy on Rb, 26% on Cd, 25% on O and 13% on P, and moves the atoms mostly along b.", "The dispersion's lines are in the reciprocal axes of the conventional cell, and run from Γ up to the wave that doubles the primitive cell. A point with * is interpolated, which is least sure for the lowest branches, and can make a real mode imaginary, or an imaginary one real. At ζ = 0 the longitudinal modes have their shift for that direction. Only the lowest and the highest modes are listed, and … stands for the rest."]}, "run_times": {"this_property": ["r²SCAN single point, 366 runs: from 20 s (48 atoms, 32 k-points) to 14 min (384 atoms, 4 k-points) on 16 vCPUs, summing to 11 h.", "r²SCAN DFPT permittivity and Born charges with their ground state (48 atoms, 16 k-points, further k-points of its own for the field's response): 49 s on 16 vCPUs (AMD EPYC).", "phonopy, phonon spectrum and thermal properties from given force constants (48 atoms): 16 s on 4 vCPUs (AMD EPYC).", "phonopy, phonon spectrum and thermal properties from given force constants (48 atoms): 3.0 min on 1 vCPU (Intel Xeon).", "phonopy, phonon density of states from given force constants (48 atoms): 28 s on 1 vCPU (Intel Xeon).", "phonopy, phonon dispersion from given force constants (48 atoms): 4 s on 1 vCPU (Intel Xeon).", "Together these used 178 vCPU-hours."]}}